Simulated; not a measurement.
{"formula": "Al2SbO6", "space_group": "P4_2/mnm", "property": "plasma frequency and Fermi velocity", "method": {"name": "r²SCAN", "program": "The DFT code and BoltzTraP2 26.3.1", "known_error": "In our tests on 28 metals, its plasma frequencies missed the measured ones by 13% in the median and were mostly too high, most of all in the magnets Fe and FeSn, at 1.7 and 2.6 times the measured."}, "notes": ["BoltzTraP2 interpolated the bands from 288 irreducible k-points. The sums over the Fermi surface are at 300 K, without spin–orbit coupling. The plasma frequency is Drude's, unscreened. All electrons are taken to have one mean free path λ, which isn't calculated. Correlations that make electrons heavier are left out.", "These are the figures of the magnetic order that is given, and can change much with that order.", "The remaining notes are on the crystal's structure and ground state.", "r²SCAN can give a metal moments that are too large, or that the real one lacks, and can choose the wrong order."], "caution": "The crystal's structure or ground state is in some doubt; see the notes after the results.", "values": {"plasma_frequency_eV": 1.63, "rms_fermi_velocity_1e5_m_per_s": 1.56, "resistivity_times_mean_free_path_1e-16_ohm_m2": 32.2, "lowest_plasma_frequency_eV": 1.16, "highest_plasma_frequency_eV": 1.82, "resistivity_times_mean_free_path_along_best_axis_1e-16_ohm_m2": 27.0, "resistivity_times_mean_free_path_along_worst_axis_1e-16_ohm_m2": 52.5, "spin_polarisation_of_current_percent": -67}, "structure": {"cell": {"a": 4.488, "c": 8.794}, "sites": [["Al", "4e", 0, 0, 0.3355], ["Sb", "2a", 0, 0, 0], ["O", "4f", 0.3102, 0.3102, 0], ["O", "8j", 0.3, 0.3, 0.3267]], "relaxed_in": "r²SCAN", "starting_structure": "a calculated one from the Alexandria database"}, "ground_state": {"method": "r²SCAN", "program": "dft", "energy_above_hull_meV_per_atom": 108, "magnetic_order": "ferromagnetic", "kind_of_order_is_decided_in_this_method": false}, "notes_on_the_results": {"notes": ["The plasma frequency is 1.82 eV in the ab plane and 1.16 along c, with a root mean square of 1.63.", "The resistivity times λ is 27.0 × 10⁻¹⁶ Ω m² in the ab plane and 52.5 along c, with a harmonic mean of 32.2.", "The mean plasma frequency is 0.66 eV for the majority spin and 1.49 eV for the minority spin, which add in squares. In these sums the two spins have 0.04 and 0.36 states per eV and atom, with root-mean-square velocities of 1.95 and 1.51 × 10⁵ m/s. With one relaxation time, the current's spin polarisation is 67%, in favour of the minority spin.", "The remaining notes are on the crystal's structure and ground state.", "The magnetic order is undecided, since a rougher run with opposed spins, which are slight within the atomic spheres, ended near or below parallel spins and wasn't followed up.", "The crystal's carriers and moments are those of holes in its anions' p bands. A functional without exact exchange spreads such holes too far, and so can a hybrid on the same symmetric structure. A real crystal would probably trap them, on single anions or in bonds between two, and not be a magnetic metal."]}, "run_times": {"this_property": ["r²SCAN single point with band energies, 5 runs (18 atoms, 486 k-points, spin-polarised): from 13 s (bands at 56 k-points) to 40 s (bands at 320 k-points) on 16 vCPUs, summing to 2.5 min.", "BoltzTraP2, band interpolation and Boltzmann transport, 3 runs (18 atoms, 12 bands): from 3 s (56 irreducible k-points) to 4 s (288 irreducible k-points) on 4 vCPUs (Intel Xeon), summing to 10 s.", "Together these used 41 vCPU-minutes."]}}